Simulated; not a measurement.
{"formula": "Cs4RbNp3O12", "space_group": "I4/mmm", "property": "Mössbauer parameters", "of": {"nucleus": "237Np"}, "method": {"name": "r²SCAN", "program": "dft", "known_error": "In our tests its isomer shifts missed 6 measured ones by 6 mm/s on average, of a range of 92."}, "notes": ["The parameters are for atoms at rest. They are calculated with harder PAW data than usual. Velocities are for the γ ray of 59.54 keV. They are calculated without the U, on the structure and in the magnetic order that r²SCAN+U gave. The coupling is eQVzz, for the ground level's tabulated quadrupole moment Q of +3886 mb (Stone, IAEA, INDC(NDS)-0833, 2021). A site's number counts its element's sites in the structure's order.", "The isomer shift is against NpAl₂, from the density at the nucleus by a straight line that is fitted to the measured shifts of 6 sites. So few sites, of which only one is in a metal, make the known error itself unsure. The one of Np(VI) was missed by 16 mm/s when it was left out of the fit. We haven't compared this nucleus's calculated couplings with measured ones.", "Spin–orbit coupling is left out, which can move the gradients at and beside Np. In our tests it moved some heavy elements' by next to nothing, and Bi's in Bi₂Se₃ by over half.", "The gradients are those of the magnetic state, whose order, uneven filling of the orbitals or slight distortion can give a site a gradient or an asymmetry that the structure's symmetry forbids.", "The remaining notes are on the crystal's structure and ground state.", "The ground state's moments on neptunium are the spins alone, without the orbital moments that spin–orbit coupling brings. The real moments on neptunium, and their order, may be quite different, or they may vanish.", "With spin–orbit coupling a gap in r²SCAN+U is usually too narrow, so it needn't be nearer the real one than the gap without.", "r²SCAN+U can choose the wrong magnetic order, or give one to a crystal that really has none.", "With a U, an order of the f orbitals can distort a crystal far more than it really does."], "caution": "The crystal's structure or ground state is in some doubt; see the notes after the results.", "structure": {"cell": {"a": 9.004, "c": 8.965}, "sites": [["Cs", "8f", 0.25, 0.25, 0.25], ["Rb", "2a", 0, 0, 0], ["Np", "2b", 0, 0, 0.5], ["Np", "4c", 0, 0.5, 0], ["O", "4d", 0, 0.5, 0.25], ["O", "4e", 0, 0, 0.2955], ["O", "8i", 0.2972, 0, 0], ["O", "8j", 0.2598, 0.5, 0]], "relaxed_in": "r²SCAN+U (U = 1 eV on Np)", "starting_structure": "a calculated one from the Alexandria database"}, "values": {"sites": {"Np1": {"isomer_shift_mm_per_s": -77, "quadrupole_coupling_mm_per_s": null}, "Np2": {"isomer_shift_mm_per_s": -52, "quadrupole_coupling_mm_per_s": null}}, "mean_isomer_shift_mm_per_s": -60}, "ground_state": {"method": "r²SCAN+U", "program": "dft", "energy_above_hull_meV_per_atom": 28, "magnetic_order": "antiferromagnetic"}, "notes_on_the_results": {"notes": ["At Np1 the calculation gives a quadrupole coupling eQVzz of +202.21 mm/s, from Vzz = +103 along c (towards a neighbouring O) and η = 0, with Vzz in 10²¹ V/m².", "At Np2 the calculation gives a quadrupole coupling eQVzz of +152.62 mm/s, from Vzz = +78.0 at right angles to c (towards a neighbouring O) and η = 0.25, with Vzz in 10²¹ V/m².", "No quadrupole coupling is given as a value, since the f shell may be partly filled, and this calculation can't be relied on for which of its orbitals are filled.", "No hyperfine field is given, since at Np it usually comes mostly from the 5f electrons' orbital moment, which needs spin–orbit coupling.", "The remaining notes are on the crystal's structure and ground state.", "The crystal's relaxation began in space group Im-3m with 20 atoms in the primitive cell, and didn't keep that symmetry.", "The electrons with a U may settle in several states, and this is the lowest that a search found in this cell."]}, "run_times": {"this_property": ["r²SCAN single point (20 atoms, 3×3×3 k-mesh, spin-polarised): 82 s on 4 vCPUs (Intel Xeon).", "r²SCAN single point (20 atoms, 5×5×5 k-mesh, spin-polarised): 55 s on 16 vCPUs (Intel Xeon).", "r²SCAN single point with electric field gradients (20 atoms, 5×5×5 k-mesh, spin-polarised, 800 eV cutoff): 3.0 min on 16 vCPUs (Intel Xeon).", "Together these used 68 vCPU-minutes."]}}